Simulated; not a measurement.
{"film": "amorphous In–Ga–Zn oxide (In:Ga:Zn = 4:2:3)", "defect": "an oxygen vacancy", "method": "Plane-wave PAW DFT in VASP 6.6.1, with the potentials In_d, Ga_d_GW, Zn, O and H, at 450 eV, in a periodic amorphous cell of about 72 metal atoms, made self-consistent at the one k-point (¼, ¼, ¼). Each run begins with a rough one in PBEsol, which in a charged cell gives a BRMIX warning, as it starts from neutral atoms. Every run is a single point at a structure that r²SCAN relaxed in our DFT code, in a cell that a learned potential had quenched. A defect's structure is a minimum from a search about one site. It needn't be the lowest there, nor its charge the stable one. The cell has one defect for about 100 O, and a uniform background cancels any charge. Its O are matched to the perfect film's by the least movement, which also names any vacant site, and a distance from the defect is from the nearest of that site and its H. r²SCAN and LAK are meta-GGAs, and HSE06 is a screened hybrid. A quadrupole coupling, as NMR sees it, is C_Q = eQV_zz/h, where V_zz is the largest principal value in size of the electric field gradient at the nucleus, with the atoms at rest and no spin. η is that tensor's asymmetry, from 0 to 1, and near 1 the sign of C_Q means little. Q is 2.85783 for ²H, −25.58 for ¹⁷O, 772 for ¹¹⁵In, 107 for ⁷¹Ga and 122 for ⁶⁷Zn, in mb (Pyykkö, Mol. Phys. 116, 1328, 2018), the last good to 8%. The cores are frozen, so their polarisation is left out. The atoms described are any H, any hydroxyl's O, the nearest metal to any H on metal and, where electrons are trapped, the nearby metal or pair of metals whose spheres gain most s electrons in r²SCAN. Beside an H, those must also match the metals that hold the electrons in our DFT code. If that leaves no O or no metal, the most changed one is added, which is that within 4 Å whose 1s level the defect moves most, up or down. In, Ga and Zn count as bonded to O within 2.65, 2.35 and 2.5 Å, and to H within 2.45, 2.2 and 2.25, and H to O within 1.3.", "film's_making": "The film is modelled by 6 cubic, periodic and stoichiometric cells of 168 atoms, with no surface and no hydrogen of their own. A learned potential cooled each from a melt, at 10 K/ps from 1,900 to 700 K, at no pressure. 2 more of this film's cells were dropped for beginning to crystallise. r²SCAN relaxed the cells to zero pressure, though a cube keeps a shear stress of about 1 GPa, and aged them: it put a vacancy (neutral, and +2) or a proton at each O, or a hydride beside each metal atom, relaxed, undid that and relaxed again, and kept any form that was over 0.04 eV lower with no O–O or metal–metal bond. A wider search can still find lower ones. A sputtered or ALD film isn't made so, and its structure may differ.", "known_errors": "Against PySCF's r²SCAN with all electrons in 11 small molecules, the gradients at In, Ga and Zn were on average 10 to 12% too small with the usual potentials, and 2 to 4% with semicore ones, which free the next s and p shells. With either they were about 4% too small at O, and 3% too large at H. In four cells of amorphous InGaZnO₄, semicore potentials raised In's by 10%, Ga's by 9% and Zn's by 4%. No value here is corrected for that. In five defects' cells with the usual potentials, a cutoff of 600 eV or four k-points moved an element's in r²SCAN by under 1% on average. No larger cell was tried, and no second code has repeated a film.", "lab_check": "Against seven measured couplings of Zn, Ga and O in crystalline oxides and hydroxides, r²SCAN's median miss was 20%, which misses our bar of 15%, LAK's 20% and HSE06's 18%. r²SCAN's were 20 to 26% too small at three Ga, 43% at the one Zn, and up to 17% too large at three O. With semicore potentials, which we tried afterwards, its median miss was 18%. We found none at In or H, or in a film.", "series": "Quadrupole couplings: oxygen vacancies in amorphous In–Ga–Zn oxide (In:Ga:Zn = 4:2:3)", "cell": {"name": "cell 1, site 87", "atoms_with_no_defect": "In32 Ga16 Zn24 O96", "side_Å": 12.83, "film's_density_g/cm³": 6.04}, "charge": "0", "metals_about_the_vacant_site_in_the_perfect_film": "InGa2", "atoms_within_4_Å_of_the_defect_or_described_below,_by_their_numbers_in_this_cell,_xyz_in_Å": "the vacant site: 0.00 0.00 0.00; Ga 36: -0.01 1.49 -0.26; In 19: -1.37 -0.74 -0.75; O 146: 1.85 -0.91 -1.47; O 130: 1.81 2.03 -0.32; O 73: -0.26 2.55 1.24; Ga 47: 1.22 -1.31 2.24; In 28: 0.98 0.49 -2.76; O 86: -0.30 -0.60 2.90; O 72: -0.40 2.07 -2.10; O 148: -2.83 -0.37 0.93; O 162: 1.02 -2.72 1.06; O 80: -0.75 -0.78 -2.99; Zn 63: -0.22 1.35 2.89; O 84: 2.72 -0.44 1.63; Zn 67: 1.59 -2.72 -0.95; O 154: -2.55 2.21 -0.16; O 87: -1.77 -2.79 -0.76; O 102: -3.14 -0.25 -1.96; In 21: 3.81 -0.69 -0.81", "nuclei": [{"nucleus": "¹⁷O of atom 154", "is": "the most changed O within 4 Å", "neighbours_(and_how_many_O_each_metal_has)": "Ga at 1.82 Å (4 O), Zn at 1.99 Å (5 O), In at 2.08 Å (6 O)", "from_the_defect_Å": 3.38, "in_the_perfect_film": "Ga at 1.85 Å (4 O), Zn at 2.09 Å (5 O), In at 2.11 Å (6 O), Ga at 2.32 Å (5 O)", "moved_from_there_Å": 0.25, "in_the_perfect_film_in_r²SCAN": {"C_Q_MHz": 3.85, "η": 0.56}, "C_Q_MHz": {"r²SCAN": 4.9, "LAK": 4.66, "HSE06": 5.06}, "η": {"r²SCAN": 0.46, "LAK": 0.48, "HSE06": 0.46}}, {"nucleus": "¹¹⁵In of atom 19", "is": "a metal with a share of the trapped electrons", "neighbours": "O at 2.09, 2.19, 2.26 and 2.32 Å; nearest metal Ga at 2.65 Å", "from_the_defect_Å": 1.73, "in_the_perfect_film": "O at 2.04, 2.05, 2.10, 2.20 and 2.20 Å; nearest metal Ga at 3.25 Å", "moved_from_there_Å": 0.32, "s_electrons_gained_in_r²SCAN": 0.12, "in_the_perfect_film_in_r²SCAN": {"C_Q_MHz": -130, "η": 0.61}, "C_Q_MHz": {"r²SCAN": -344, "LAK": -356, "HSE06": -368}, "η": {"r²SCAN": 0.05, "LAK": 0.04, "HSE06": 0.05}}, {"nucleus": "⁷¹Ga of atom 36", "is": "a metal with a share of the trapped electrons", "neighbours": "O at 1.87, 1.90 and 1.97 Å; nearest metal In at 2.65 Å", "from_the_defect_Å": 1.51, "in_the_perfect_film": "O at 1.84, 1.85, 1.88, 1.89 and 2.32 Å; nearest metal Zn at 2.82 Å", "moved_from_there_Å": 0.35, "s_electrons_gained_in_r²SCAN": 0.09, "in_the_perfect_film_in_r²SCAN": {"C_Q_MHz": -18.2, "η": 0.54}, "C_Q_MHz": {"r²SCAN": 23.7, "LAK": 24.4, "HSE06": 24.3}, "η": {"r²SCAN": 0.82, "LAK": 0.87, "HSE06": 0.83}}], "other_atoms_within_4_Å": {"columns": "the atom (and its neighbours), its distance from the defect in Å, C_Q in MHz in the perfect film in r²SCAN, the same here in r²SCAN, LAK and HSE06, and η here in r²SCAN", "rows": ["O 146 (In2Zn) 2.53 6.14 5.76 5.41 6.00 0.12", "O 130 (In2Ga) 2.74 4.26 4.73 4.36 5.01 0.71", "O 73 (InGaZn2) 2.85 -2.00 2.15 2.05 2.13 0.56", "Ga 47 (4 O) 2.87 -14.0 34.9 35.2 36.4 0.55", "In 28 (5 O) 2.97 115 -107 -107 -113 0.43", "O 86 (InGaZn) 2.97 5.84 4.76 4.52 4.89 0.47", "O 72 (In3Ga) 2.98 1.56 1.58 1.45 1.66 0.74", "O 148 (In2Ga) 3.00 5.43 5.25 4.91 5.46 0.20", "O 162 (In2GaZn) 3.09 3.14 3.04 2.91 3.18 0.96", "O 80 (In3Zn) 3.18 2.86 -2.55 -2.34 -2.75 0.73", "Zn 63 (4 O) 3.20 24.1 20.0 20.4 20.6 0.42", "O 84 (InGa, was In2Ga) 3.20 5.04 5.19 4.86 5.39 0.70", "Zn 67 (4 O) 3.29 -25.2 -29.1 -29.2 -31.3 0.73", "O 87 (In2Ga) 3.39 4.44 4.42 4.13 4.63 0.55", "O 102 (In4) 3.71 -1.95 -2.37 -2.28 -2.48 0.70", "In 21 (5 O, was 6 O) 3.96 -233 -286 -283 -303 0.78"]}, "run_times": ["r²SCAN ground state, with core levels and field gradients, in VASP, 2 runs (167 to 168 atoms): 425 to 530 s each on 16 vCPUs (Intel Xeon).", "LAK ground state, with core levels and field gradients, in VASP (167 atoms): 970 s on 16 vCPUs (AMD EPYC).", "HSE06 ground state, with core levels and field gradients, in VASP (167 atoms): 3,340 s on 16 vCPUs (Intel Xeon)."]}